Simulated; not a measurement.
{"formula": "Cs2NaFeCl6", "space_group": "Fm-3m", "property": "relaxed structure and ground state", "method": {"name": "PBE", "program": "dft", "in_general": "The crystal is relaxed with density functional theory in a plane-wave PAW code, using PBE, a GGA functional, with spin. DFT starts from a learned potential's guess (PET-MAD or PET-OMat) where that lies near the starting structure, and from the starting structure too where the guess goes far. A few collinear magnetic orders are tried wherever a moment survives, and the relaxation keeps the starting symmetry unless such an order lowers it. All this is at 0 K, for perfectly ordered crystals, without zero-point energy, spin–orbit coupling, a Hubbard U or long-range dispersion forces."}, "structure": {"cell": {"a": 10.523}, "sites": [["Cs", "8c", 0.25, 0.25, 0.25], ["Na", "4a", 0, 0, 0], ["Fe", "4b", 0.5, 0.5, 0.5], ["Cl", "24e", 0.27, 0, 0]], "relaxed_in": "PBE", "starting_structure": "a measured one from the Crystallography Open Database", "before_relaxation": {"space_group": "Fm-3m", "cell": {"a": 10.34}, "sites": [["Cs", "8c", 0.25, 0.25, 0.25], ["Na", "4a", 0, 0, 0], ["Fe", "4b", 0.5, 0.5, 0.5], ["Cl", "24e", 0.2696, 0, 0]]}}, "values": {"volume_Å3_per_atom": 29.13, "density_g_per_cm3": 3.18, "formation_energy_eV_per_atom": -1.54, "band_gap_eV": 0.87, "least_direct_gap_eV": 0.87, "magnetic_order": "antiferromagnetic", "net_spin_moment_μB_per_formula_unit": 0.0, "largest_atomic_spin_moment_μB": 3.86}, "measured": ["Measured at 300 K: a = 10.340 Å (Wei et al., Journal of Materials Chemistry C, 2017; COD 7236989). The relaxed volume is 5.4% larger. In the measured cell, the relaxed fractional coordinates put every atom within 0.01 Å of its measured place."], "notes_on_the_results": {"notes": ["Relaxed Cs₂NaFeCl₆: space group Fm-3m, 10 atoms in the primitive cell, 29.13 Å³ per atom, 3.18 g/cm³", "Neighbours: Cs has 12 Cl at 3.73 Å [CsCl₁₂ cuboctahedron]. Na has 6 Cl at 2.84 Å [NaCl₆ octahedron]. Fe has 6 Cl at 2.42 Å [FeCl₆ octahedron]. Cl has 1 Fe at 2.42 Å, 1 Na at 2.84 Å and 4 Cs at 3.73 Å.", "Formation energy: −1.540 eV per atom, from bcc Cs (space group Im-3m), bcc Na (space group Im-3m), ferromagnetic bcc Fe (space group Im-3m) and Cl₂ molecules.", "Magnetism: antiferromagnetic, with no net moment. Spins are opposed in 2/3 of the Fe–Fe pairs at 7.44 Å and in none at 10.52 Å. The spins form alternating (100) layers, 5.3 Å apart. The moments within atomic spheres, whose radii are about 0.4 of each atom's shortest bond and so grow with it, are Fe ±3.86, Cl ±0.12 μB.", "This is the lowest state found from four collinear starts. On the structure relaxed from parallel spins, rougher runs with fewer k-points give the states these energies in meV per Fe, by the share of Fe–Fe pairs that are opposed: this order (2/3 at 7.44 Å), −8.9; half at 7.44 Å, −6.8; parallel, 0; no moments, +1445. With the full k-points, and relaxed only where that promised a gain, this state lies 8.8 meV per Fe below parallel spins. This order promised next to none, so its structure is the one to which the parallel start relaxed. In the list, the state at +1445 is a metal.", "Band gap (PBE): 0.87 eV, direct. That is in the zone of the magnetic cell, which is twice as large as the crystal's primitive cell and folds its bands."]}, "run_times": {"this_calculation": ["PBE single point, 8 runs: from 4 s (10 atoms, 4×4×4 k-mesh, light settings) to 29 s (20 atoms, 64 k-points, spin-polarised) on 4 vCPUs, summing to 96 s.", "PBE relaxation (10 atoms, 4×4×4 k-mesh, spin-polarised, 5 steps): 13 s on 4 vCPUs (Intel Xeon).", "PBE single point with band energies, 2 runs (20 atoms, 64 k-points, spin-polarised): 11 s (bands at 15 k-points) and 19 s (bands at 64 k-points) on 16 vCPUs (AMD EPYC).", "Together these used 15 vCPU-minutes."]}}